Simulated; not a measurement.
{"formula": "TlGaSiO4", "space_group": "P31c", "property": "effective masses", "method": {"name": "r²SCAN without spin–orbit coupling or phonons, as the bare bands' conductivity masses, averaged over each edge's carriers at 300 K", "program": "The DFT code and BoltzTraP2 26.3.1", "known_error": "Without spin–orbit coupling, masses in compounds of Tl, Pb, Bi, Po or At can be far off, and in our tests on two lead chalcogenides were about four times the measured ones or more."}, "notes": ["A carrier's mass is the harmonic mean over directions.", "The distance to the next band is the least at one k-point, among the states within 0.1 eV of the edge.", "Spin–orbit coupling on its heavy atoms can change the masses markedly.", "Coordinates of k are in the reciprocal axes of the conventional cell.", "The remaining notes are on the crystal's structure and ground state.", "The gap in r²SCAN is typically 20 to 30% too narrow, by our tests.", "With spin–orbit coupling a gap in r²SCAN is usually too narrow, so it needn't be nearer the real one than the gap without."], "structure": {"cell": {"a": 5.263, "c": 8.989}, "sites": [["Tl", "2a", 0, 0, 0], ["Ga", "2b", "1/3", "2/3", 0.2004], ["Si", "2b", "1/3", "2/3", 0.8173], ["O", "2b", "1/3", "2/3", 0.9976], ["O", "6c", 0.0238, 0.3933, 0.7598]], "relaxed_in": "r²SCAN", "starting_structure": "a guess, made by putting other elements into another crystal's structure, and relaxing or resizing it with learned potentials"}, "values": {"electron_mass_mₑ": 0.81, "electron_masses_by_direction_mₑ": {"in the ab plane": 0.82, "along c": 0.79}, "electron_density_of_states_mass_mₑ": 1.6, "effective_density_of_conduction_states_at_300_K_per_cm3": 5.3e+19, "conduction_bottom_at": "M", "distance_to_the_next_conduction_band_eV": 1.02, "hole_mass_mₑ": 2.6, "hole_masses_by_direction_mₑ": {"in the ab plane": 4.5, "along c": 1.4}, "hole_density_of_states_mass_mₑ": 4.4, "effective_density_of_valence_states_at_300_K_per_cm3": 2.3e+20, "valence_top_at": "near k = (0.34, 0.33, 0.11)", "distance_to_the_next_valence_band_eV": 0.05}, "ground_state": {"method": "r²SCAN", "program": "dft", "energy_above_hull_meV_per_atom": 0, "magnetic_order": "none"}, "run_times": {"this_property": ["r²SCAN single point with band energies, 2 runs (14 atoms, 48 k-points): 11 s (bands at 1 k-point) and 27 s (bands at 40 k-points) on 4 vCPUs (Intel Xeon).", "r²SCAN single point with band energies, 4 runs (14 atoms, 48 k-points): from 18 s (bands at 179 k-points) to 35 s (bands at 320 k-points) on 16 vCPUs (Intel Xeon), summing to 99 s.", "BoltzTraP2, band interpolation and Boltzmann transport (14 atoms, 3 bands, 274 irreducible k-points): 5 s on 4 vCPUs (AMD EPYC).", "Together these used 29 vCPU-minutes."]}}